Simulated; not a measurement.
{"material": "amorphous SiO₂/largely crystalline HfO₂ with an oxide layer of 75% Ta and 25% Pm", "family": "dipole layers between amorphous silica and largely crystalline hafnia", "design": {"dopant": "Pm", "codopant": "Ta", "share": 75}, "added_cations_1e14_per_cm2": {"Pm": 1.81, "Ta": 5.44}, "method": "Learned potentials made this structure. NEP89 quenched the two films, and PET-MAD relaxed them, and then, with every mass set to 25 u, melted the middle of the stack at 5000 K, held it at 3200 K for 4.5 ps, cooled it to 1400 K in 9 ps and then to 100 K, and relaxed it. r²SCAN in our DFT code at 500 eV (PAW, Γ point, dipole correction) then relaxed it for up to 12 steps, towards 0.12 eV/Å. Atoms tagged 0 stayed where the potentials put them, and those tagged 2 moved as one body. The undoped stacks' and crystalline oxides' values were calculated beforehand in our DFT code, with the same PAW files. A threshold shift is the vacuum step of a blank, which is the same stack with a layer of HfO₂, less this stack's. The learned potential is poor for open 4f shells, so it melted La in place of Pm, and only the DFT relaxation tells the two apart. There Pm is trivalent, with its 4f electrons held in the core, so their levels are left out of the gap.", "check_against_measurements": "This method missed its check: for six elements, differences between mean shifts were 0.32 V off, where 0.25 was allowed and predicting no change gives 0.44. That supports a large change's direction, and not its size. The other quantities are unchecked. No measured shift was compared for Pm.", "limits": "There is no silicon channel, gate metal or fixed charge, and the layer was put at the interface by hand. The potentials have no explicit long-range electrostatics. PET-MAD's energies favour large dipoles more than r²SCAN's do, so it probably exaggerates differences between layers. The slab's free faces can set its gap. The melt's height is fixed by an assumed volume for each oxide, which the added thickness mostly repeats.", "note": "This is one small glass. Its step scatters from glass to glass by 0.6 to 1.2 V, depending on the layer, so only the mean of many is a prediction. A state's shares are as our DFT code divides it among the atoms, and another division would give other shares.", "caution": "Some of these results are doubtful; see the notes after them.", "zero_of_the_shifts": "The blank only adds HfO₂ to HfO₂, which should shift nothing, yet its vacuum step lies 0.26 ± 0.05 V from that of the stack with no layer, for an unknown cause. So the zero of these shifts is unsure by about that much, and those from the blank were mostly more negative than the measured ones. This layer's mean shift is negative from the blank and positive from the stack with no layer, so the calculation doesn't show which way it moves a threshold.", "threshold_shift_of_all_cells_V": {"mean": -0.23, "standard_error": 0.068, "cells": 128, "mean_from_the_stack_with_no_layer": 0.035}, "r2SCAN": {"vacuum_step_hafnia_less_silica_eV": -0.212, "slab_gap_eV": 4.189, "highest_filled_state_shares": {"O": 0.96, "Si": 0.0, "Hf": 0.04, "Ta": 0.0, "Pm": 0.0}, "lowest_empty_state_shares": {"O": 0.4, "Si": 0.03, "Hf": 0.07, "Ta": 0.47, "Pm": 0.02}, "threshold_shift_V": -1.415, "largest_force_left_eV_per_angstrom": 0.047, "dopants": {"Pm": {"effective_coordination_number": 6.06, "oxygen_bond_angstrom": 2.382, "share_of_its_oxygens_on_Si": 0.08, "share_of_its_oxygens_on_Hf": 0.77}, "Ta": {"effective_coordination_number": 5.02, "oxygen_bond_angstrom": 1.927, "share_of_its_oxygens_on_Si": 0.21, "share_of_its_oxygens_on_Hf": 0.57}}, "Si_O_Si_bridges": 43, "oxygens_on_one_Si": 9, "O_O_bonds": 0}, "structure_from_the_learned_potentials": {"cell_angstrom": [10.5, 10.5, 30.0], "elements": "O O O Si O Si Si Si O O O O O O Si O Si Si O O O O O O Si O Si O O Si Si Si O Si O O O Si Si O O O O O O O O Si O O O Si O Si O O O O O O Si O Si O Si O Si O Si O Si O O O O O O O Hf O O O O O O Hf Hf Hf O Hf O Hf O O Hf O O O O O O O O O O Hf O O Hf O O O O Hf O Hf Hf O O O O Hf O Hf O O Hf O O O Hf Hf O O Hf Hf Hf Hf O Hf Hf O O Hf O O O Ta O O O O O Ta Pm Ta Ta Pm O O O O O O O O O O Ta Ta", "tags": "10100011111111100111100011000101010111110011101110101110000000100111000011211211212212221111122212121121122211221111222221211221111121222221222111111111111111111111111111", "positions_angstrom": [[6.032, 7.901, 11.765], [4.009, 0.845, 6.042], [0.134, 0.18, 11.662], [4.506, 9.771, 6.157], [3.148, 3.468, 6.51], [2.521, 4.906, 7.106], [3.473, 5.097, 10.081], [9.293, 2.912, 9.549], [5.721, 10.389, 12.66], [10.2, 5.82, 11.744], [9.012, 2.692, 13.438], [10.32, 8.633, 13.559], [2.179, 5.861, 10.682], [8.294, 7.102, 13.147], [5.348, 1.447, 12.36], [4.399, 2.02, 8.402], [7.486, 9.611, 6.349], [3.795, 2.027, 9.963], [4.013, 1.842, 13.124], [2.48, 1.114, 10.376], [8.15, 9.761, 12.203], [7.993, 0.663, 6.207], [10.472, 0.589, 6.592], [8.596, 8.468, 5.934], [6.621, 9.435, 11.682], [7.622, 6.284, 10.61], [9.773, 7.464, 6.49], [3.448, 8.718, 5.446], [9.188, 4.302, 8.62], [1.045, 1.451, 11.159], [3.411, 1.947, 7.105], [8.596, 6.066, 11.935], [0.634, 7.739, 5.601], [9.236, 1.807, 14.779], [2.069, 1.305, 7.763], [0.436, 8.047, 17.267], [1.328, 6.752, 15.186], [9.69, 9.951, 12.816], [1.317, 5.966, 12.072], [8.268, 2.921, 10.791], [2.666, 6.396, 6.398], [0.243, 10.16, 8.987], [9.687, 8.245, 10.709], [3.388, 3.524, 10.476], [1.438, 2.211, 12.504], [9.349, 5.873, 6.417], [6.23, 9.765, 10.11], [1.204, 7.992, 14.155], [1.797, 7.376, 12.751], [8.902, 1.745, 8.486], [5.097, 1.584, 10.774], [9.834, 4.478, 7.131], [4.89, 5.651, 10.69], [7.93, 3.174, 12.365], [0.241, 2.483, 10.155], [1.863, 9.152, 7.286], [10.144, 7.732, 8.067], [6.03, 9.548, 5.576], [9.42, 3.087, 6.326], [0.948, 4.583, 7.28], [9.185, 1.55, 6.885], [3.348, 5.159, 8.463], [6.061, 6.778, 10.561], [7.209, 9.273, 7.911], [2.166, 7.961, 6.172], [6.542, 2.457, 12.756], [10.142, 8.704, 9.339], [7.863, 4.755, 12.585], [1.078, 0.036, 7.647], [4.611, 9.432, 7.755], [5.838, 8.989, 8.709], [5.655, 7.423, 9.098], [2.894, 0.444, 17.322], [4.099, 4.829, 17.012], [1.474, 4.333, 24.502], [2.915, 2.745, 18.621], [8.121, 7.868, 20.711], [3.913, 0.824, 24.552], [9.653, 0.741, 19.204], [5.556, 2.747, 18.809], [1.509, 2.586, 22.545], [2.847, 1.064, 20.591], [1.473, 0.833, 24.498], [6.726, 7.827, 24.502], [8.142, 0.811, 20.599], [5.35, 4.327, 23.028], [0.102, 4.329, 23.026], [8.019, 6.076, 24.126], [8.977, 6.075, 15.992], [4.175, 1.072, 18.995], [6.156, 5.985, 15.111], [1.602, 6.003, 20.48], [0.38, 4.346, 20.931], [3.916, 4.326, 24.552], [5.35, 0.825, 23.029], [9.163, 0.829, 24.554], [0.429, 6.153, 18.814], [1.511, 9.577, 22.544], [0.793, 9.716, 19.02], [9.166, 4.328, 24.552], [8.122, 2.085, 18.406], [0.337, 7.788, 20.868], [9.482, 2.58, 22.736], [5.532, 7.905, 20.887], [5.487, 6.075, 19.084], [8.017, 9.576, 24.128], [9.487, 9.581, 22.738], [4.234, 2.576, 22.739], [6.978, 9.49, 20.28], [0.266, 0.515, 16.954], [6.76, 6.078, 22.543], [9.485, 6.078, 22.733], [8.039, 4.242, 20.128], [4.28, 4.391, 19.194], [5.59, 4.25, 20.889], [6.975, 2.551, 20.381], [8.016, 2.578, 24.129], [4.235, 9.575, 22.736], [6.762, 9.572, 22.545], [6.725, 4.33, 24.499], [1.475, 7.826, 24.496], [1.363, 2.43, 16.959], [1.511, 6.074, 22.54], [9.653, 7.836, 19.173], [8.304, 6.426, 18.73], [4.236, 6.075, 22.736], [0.099, 0.831, 23.029], [5.856, 8.635, 18.526], [0.334, 0.875, 20.906], [2.889, 4.317, 20.653], [2.007, 9.674, 20.578], [1.574, 2.706, 20.421], [9.167, 7.826, 24.549], [5.595, 0.777, 20.637], [0.102, 7.827, 23.024], [5.354, 7.825, 23.029], [2.766, 6.075, 24.124], [2.765, 2.577, 24.127], [3.915, 7.825, 24.553], [7.092, 6.038, 20.361], [2.767, 9.574, 24.126], [6.759, 2.576, 22.546], [6.722, 0.826, 24.499], [1.71, 6.359, 17.114], [7.209, 8.552, 15.616], [0.283, 2.462, 18.811], [5.219, 2.441, 15.839], [2.701, 3.17, 13.565], [9.717, 0.413, 14.137], [5.747, 0.533, 17.614], [3.226, 8.061, 17.366], [4.193, 4.342, 14.107], [10.081, 2.676, 15.851], [1.499, 9.634, 16.945], [5.19, 9.218, 16.378], [6.756, 2.06, 16.962], [7.765, 6.924, 14.96], [9.224, 4.477, 17.834], [2.879, 7.743, 20.695], [8.564, 9.547, 18.806], [2.993, 6.089, 18.878], [6.986, 3.977, 16.724], [2.295, 2.542, 15.218], [1.171, 4.434, 17.047], [1.88, 9.228, 15.076], [7.834, 1.42, 15.578], [1.758, 4.75, 13.028], [3.718, 9.606, 19.419], [5.223, 4.356, 15.665], [4.272, 7.707, 19.282]]}, "structure_after_r2SCAN": {"cell_angstrom": [10.5, 10.5, 30.0], "elements": "O O O Si O Si Si Si O O O O O O Si O Si Si O O O O O O Si O Si O O Si Si Si O Si O O O Si Si O O O O O O O O Si O O O Si O Si O O O O O O Si O Si O Si O Si O Si O Si O O O O O O O Hf O O O O O O Hf Hf Hf O Hf O Hf O O Hf O O O O O O O O O O Hf O O Hf O O O O Hf O Hf Hf O O O O Hf O Hf O O Hf O O O Hf Hf O O Hf Hf Hf Hf O Hf Hf O O Hf O O O Ta O O O O O Ta Pm Ta Ta Pm O O O O O O O O O O Ta Ta", "tags": "10100011111111100111100011000101010111110011101110101110000000100111000011211211212212221111122212121121122211221111222221211221111121222221222111111111111111111111111111", "positions_angstrom": [[5.9, 7.95, 11.752], [4.009, 0.845, 6.042], [0.019, 0.231, 11.626], [4.506, 9.771, 6.157], [3.148, 3.468, 6.51], [2.521, 4.906, 7.106], [3.374, 5.116, 10.076], [9.221, 2.933, 9.542], [5.602, 10.418, 12.657], [10.064, 5.881, 11.693], [8.896, 2.573, 13.213], [10.142, 8.636, 13.381], [2.031, 5.881, 10.556], [8.113, 7.139, 13.118], [5.218, 1.476, 12.365], [4.399, 2.02, 8.402], [7.486, 9.611, 6.349], [3.712, 2.039, 9.945], [3.9, 1.876, 13.149], [2.377, 1.146, 10.346], [8.012, 9.828, 12.111], [7.993, 0.663, 6.207], [10.472, 0.589, 6.592], [8.596, 8.468, 5.934], [6.491, 9.48, 11.655], [7.488, 6.26, 10.634], [9.773, 7.464, 6.49], [3.448, 8.718, 5.446], [9.188, 4.302, 8.62], [0.956, 1.487, 11.155], [3.411, 1.947, 7.105], [8.47, 6.083, 11.945], [0.634, 7.739, 5.601], [8.945, 1.798, 14.641], [2.069, 1.305, 7.763], [0.156, 8.097, 17.043], [1.099, 6.765, 14.952], [9.532, 9.995, 12.733], [1.187, 6.028, 11.954], [8.1, 3.005, 10.688], [2.666, 6.396, 6.398], [0.243, 10.16, 8.987], [9.506, 8.294, 10.646], [3.313, 3.541, 10.471], [1.361, 2.23, 12.5], [9.349, 5.873, 6.417], [6.135, 9.807, 10.086], [1.033, 8.038, 13.972], [1.682, 7.458, 12.574], [8.902, 1.745, 8.486], [4.979, 1.564, 10.777], [9.834, 4.478, 7.131], [4.748, 5.712, 10.722], [7.786, 3.2, 12.27], [0.15, 2.545, 10.191], [1.863, 9.152, 7.286], [10.144, 7.732, 8.067], [6.03, 9.548, 5.576], [9.42, 3.087, 6.326], [0.948, 4.583, 7.28], [9.185, 1.55, 6.885], [3.348, 5.159, 8.463], [5.952, 6.796, 10.582], [7.209, 9.273, 7.911], [2.166, 7.961, 6.172], [6.387, 2.532, 12.683], [10.076, 8.729, 9.319], [7.787, 4.761, 12.622], [1.078, 0.036, 7.647], [4.611, 9.432, 7.755], [5.838, 8.989, 8.709], [5.655, 7.423, 9.098], [2.405, 0.629, 17.118], [3.632, 4.996, 16.763], [0.959, 4.408, 24.24], [2.49, 2.855, 18.399], [7.66, 7.909, 20.458], [3.398, 0.899, 24.29], [9.184, 0.81, 18.989], [5.123, 2.822, 18.529], [0.994, 2.661, 22.284], [2.403, 1.158, 20.322], [0.958, 0.908, 24.237], [6.211, 7.902, 24.241], [7.69, 0.899, 20.38], [4.836, 4.402, 22.767], [-0.412, 4.405, 22.765], [7.504, 6.151, 23.865], [8.796, 6.052, 15.914], [3.741, 1.149, 18.718], [5.849, 6.357, 15.193], [1.1, 6.083, 20.233], [-0.112, 4.413, 20.658], [3.401, 4.401, 24.291], [4.836, 0.9, 22.768], [8.649, 0.904, 24.293], [-0.064, 6.195, 18.565], [0.996, 9.653, 22.283], [0.373, 9.85, 18.745], [8.652, 4.403, 24.29], [7.688, 2.165, 18.175], [-0.16, 7.859, 20.597], [8.967, 2.656, 22.475], [5.058, 7.969, 20.654], [5.008, 6.171, 18.817], [7.502, 9.651, 23.866], [8.972, 9.656, 22.477], [3.719, 2.651, 22.477], [6.534, 9.558, 20.08], [-0.141, 0.544, 16.603], [6.246, 6.153, 22.281], [8.97, 6.153, 22.471], [7.569, 4.312, 19.892], [3.808, 4.47, 18.965], [5.104, 4.326, 20.616], [6.512, 2.626, 20.128], [7.501, 2.653, 23.868], [3.721, 9.65, 22.475], [6.247, 9.647, 22.284], [6.21, 4.405, 24.237], [0.96, 7.902, 24.234], [0.98, 2.47, 16.762], [0.997, 6.15, 22.278], [9.164, 7.863, 18.91], [7.817, 6.463, 18.467], [3.721, 6.151, 22.474], [-0.415, 0.906, 22.767], [5.513, 8.741, 18.395], [-0.126, 0.94, 20.664], [2.409, 4.407, 20.422], [1.547, 9.784, 20.325], [1.12, 2.789, 20.182], [8.652, 7.901, 24.287], [5.141, 0.847, 20.348], [-0.412, 7.902, 22.762], [4.839, 7.9, 22.768], [2.252, 6.15, 23.863], [2.251, 2.652, 23.866], [3.401, 7.9, 24.291], [6.602, 6.118, 20.098], [2.252, 9.649, 23.865], [6.244, 2.651, 22.284], [6.208, 0.902, 24.237], [1.324, 6.34, 16.889], [7.26, 8.662, 15.621], [-0.153, 2.502, 18.563], [4.854, 2.694, 15.644], [2.611, 3.274, 13.486], [9.479, 0.377, 14.1], [5.283, 0.608, 17.233], [3.083, 8.076, 17.124], [4.111, 4.527, 13.878], [9.712, 2.75, 15.69], [1.122, 9.732, 16.709], [5.126, 9.054, 16.273], [6.343, 2.147, 16.703], [7.616, 7.003, 14.945], [8.842, 4.492, 17.711], [2.39, 7.836, 20.43], [8.141, 9.615, 18.588], [2.515, 6.168, 18.669], [6.657, 4.109, 16.551], [2.079, 2.811, 15.14], [0.719, 4.473, 16.898], [1.653, 9.282, 14.88], [7.459, 1.518, 15.325], [1.65, 4.815, 12.889], [3.26, 9.693, 19.154], [4.939, 4.618, 15.552], [3.787, 7.794, 19.035]]}, "notes_on_the_results": {"known_limit": "Where our DFT code holds a lanthanide's 4f shell in the core, it uses pslibrary's PAW files with an added f projector. That projector was set by agreement with VASP, so a repeat in VASP isn't wholly independent. "}, "run_times": ["melt and quench of 2 cells with the learned potential PET-MAD, 64 runs (170 atoms): 2,063 to 6,745 s each on 4 vCPUs (AMD EPYC, Intel Xeon).", "r²SCAN relaxation in our DFT code, 128 runs (170 atoms): 132 to 729 s each on 16 vCPUs (AMD EPYC, Intel Xeon).", "HSE06 single point in our DFT code, 4 runs (170 atoms): 686 to 1,830 s each on 16 vCPUs (AMD EPYC, Intel Xeon)."]}